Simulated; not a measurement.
{"formula": "BaPrSn2S6", "space_group": "Pmc2_1", "property": "electric field gradients and quadrupole couplings", "method": {"name": "r²SCAN", "program": "our DFT code", "known_error": "In our tests on 74 crystals, 83 quadrupole couplings of various elements lay typically 10% from the measured ones, and within 25% four times in five, though small ones can be far off."}, "notes": ["The gradients are for atoms at rest. Vzz is the tensor's principal value of largest size. A coupling is the size of eQVzz/h, for the isotope's tabulated quadrupole moment Q (Stone, IAEA, INDC(NDS)-0833, 2021). A site's number counts its element's sites in the structure's order.", "Spin–orbit coupling is left out, which can move the gradients at and beside Sn. In our tests it moved some heavy elements' by next to nothing, and Bi's in Bi₂Se₃ by over half.", "Any hyperfine field from the 4f moments of Pr is left out.", "The remaining notes are on the crystal's structure and ground state.", "Pr is calculated as trivalent, with its 4f electrons held in the core, so their moment and levels are left out. Its PAW file is pslibrary's, regenerated with an added f projector that was set by agreement with VASP.", "The ground state's values with spin–orbit coupling are our DFT code's without it, plus the changes that VASP finds in r²SCAN, since our DFT code can't add it with our PAW files that hold 4f electrons in the core."], "caution": "Some of these results are doubtful; see the notes after them.", "values": {"sites": {"Ba1": {"Vzz_1e21_V_per_m2": -2.88, "asymmetry": 0.25, "isotope": "137Ba", "quadrupole_coupling_size_MHz": 16.4, "highest_NQR_line_MHz": 8.3}, "Ba2": {"Vzz_1e21_V_per_m2": -2.16, "asymmetry": 0.09, "isotope": "137Ba", "quadrupole_coupling_size_MHz": 12.3, "highest_NQR_line_MHz": 6.18}, "Pr1": {"Vzz_1e21_V_per_m2": null}, "Pr2": {"Vzz_1e21_V_per_m2": null}, "Sn1": {"Vzz_1e21_V_per_m2": -5.07, "asymmetry": 0.12}, "Sn2": {"Vzz_1e21_V_per_m2": -8.37, "asymmetry": 0.5}, "Sn3": {"Vzz_1e21_V_per_m2": 5.54, "asymmetry": 0.29}, "Sn4": {"Vzz_1e21_V_per_m2": 9.31, "asymmetry": 0.34}, "S1": {"Vzz_1e21_V_per_m2": -11.3, "asymmetry": 0.84, "Vzz_axis": "at 88° to its shortest bond (to Sn)", "isotope": "33S", "quadrupole_coupling_size_MHz": 19.0, "highest_NQR_line_MHz": 10.5}, "S2": {"Vzz_1e21_V_per_m2": 4.36, "asymmetry": 0.77, "Vzz_axis": "along a", "isotope": "33S", "quadrupole_coupling_size_MHz": 7.32, "highest_NQR_line_MHz": 4.0}, "S3": {"Vzz_1e21_V_per_m2": -13.7, "asymmetry": 0.53, "Vzz_axis": "at 88° to its shortest bond (to Sn)", "isotope": "33S", "quadrupole_coupling_size_MHz": 23.1, "highest_NQR_line_MHz": 12.1}, "S4": {"Vzz_1e21_V_per_m2": -12.3, "asymmetry": 0.52, "Vzz_axis": "at 89° to its shortest bond (to Sn)", "isotope": "33S", "quadrupole_coupling_size_MHz": 20.6, "highest_NQR_line_MHz": 10.7}, "S5": {"Vzz_1e21_V_per_m2": 8.86, "asymmetry": 0.01, "Vzz_axis": "towards a neighbouring Sn", "isotope": "33S", "quadrupole_coupling_size_MHz": 14.9, "highest_NQR_line_MHz": 7.44}, "S6": {"Vzz_1e21_V_per_m2": 7.13, "asymmetry": 0.17, "Vzz_axis": "at 15° to its shortest bond (to Sn)", "isotope": "33S", "quadrupole_coupling_size_MHz": 12.0, "highest_NQR_line_MHz": 6.01}, "S7": {"Vzz_1e21_V_per_m2": 8.6, "asymmetry": 0.14, "Vzz_axis": "towards a neighbouring Sn", "isotope": "33S", "quadrupole_coupling_size_MHz": 14.4, "highest_NQR_line_MHz": 7.24}, "S8": {"Vzz_1e21_V_per_m2": 10.3, "asymmetry": 0.39, "Vzz_axis": "towards a neighbouring Sn", "isotope": "33S", "quadrupole_coupling_size_MHz": 17.2, "highest_NQR_line_MHz": 8.82}, "S9": {"Vzz_1e21_V_per_m2": 10.2, "asymmetry": 0.26, "Vzz_axis": "towards a neighbouring Sn", "isotope": "33S", "quadrupole_coupling_size_MHz": 17.0, "highest_NQR_line_MHz": 8.62}, "S10": {"Vzz_1e21_V_per_m2": 9.96, "asymmetry": 0.05, "Vzz_axis": "towards a neighbouring Sn", "isotope": "33S", "quadrupole_coupling_size_MHz": 16.7, "highest_NQR_line_MHz": 8.36}, "S11": {"Vzz_1e21_V_per_m2": 8.19, "asymmetry": 0.01, "Vzz_axis": "towards a neighbouring Sn", "isotope": "33S", "quadrupole_coupling_size_MHz": 13.7, "highest_NQR_line_MHz": 6.87}, "S12": {"Vzz_1e21_V_per_m2": 6.98, "asymmetry": 0.02, "Vzz_axis": "towards a neighbouring Sn", "isotope": "33S", "quadrupole_coupling_size_MHz": 11.7, "highest_NQR_line_MHz": 5.86}}}, "structure": {"cell": {"a": 4.037, "b": 20.239, "c": 12.05}, "sites": [["Ba", "2a", 0, 0.0796, 0], ["Ba", "2a", 0, 0.3639, 0.4368], ["Pr", "2a", 0, 0.1214, 0.365], ["Pr", "2a", 0, 0.4199, 0.0584], ["Sn", "2a", 0, 0.2514, 0.7757], ["Sn", "2b", 0.5, 0.0899, 0.6755], ["Sn", "2b", 0.5, 0.25, 0.1855], ["Sn", "2b", 0.5, 0.4231, 0.7349], ["S", "2a", 0, 0.015, 0.7403], ["S", "2a", 0, 0.1649, 0.6038], ["S", "2a", 0, 0.2584, 0.0655], ["S", "2a", 0, 0.4911, 0.7813], ["S", "2b", 0.5, 0.0423, 0.4796], ["S", "2b", 0.5, 0.1233, 0.1863], ["S", "2b", 0.5, 0.1592, 0.8472], ["S", "2b", 0.5, 0.2321, 0.3867], ["S", "2b", 0.5, 0.3176, 0.6357], ["S", "2b", 0.5, 0.3629, 0.915], ["S", "2b", 0.5, 0.3727, 0.2216], ["S", "2b", 0.5, 0.475, 0.5392]], "relaxed_in": "r²SCAN", "starting_structure": "a measured one from the Crystallography Open Database"}, "ground_state": {"method": "r²SCAN", "program": "our DFT code", "energy_above_hull_meV_per_atom": 0, "magnetic_order_without_4f_moments": "none"}, "notes_on_the_results": {"notes": ["In 10²¹ V/m², Vzz comes out as +5.84 (asymmetry 0.63) at Pr1 and −9.5 (asymmetry 0.78) at Pr2. That isn't given as a value, since the 4f electrons are frozen as a round shell, which leaves out their own gradient.", "By Löwdin's projections, S1's p orbital along the axis of Vzz holds 1.75 electrons, and the two across it 1.47 each on average; S3's p orbital along the axis of Vzz holds 1.77 electrons, and the two across it 1.42 each on average; S4's p orbital along the axis of Vzz holds 1.76 electrons, and the two across it 1.44 each on average. These counts move charge from anions to cations, so they compare only between sites with like neighbours, and to about 0.03 electron. In our tests such counts followed large changes of a gradient, but not always those of about 10%.", "Where the asymmetry is near 1, Vzz's sign and axis say little.", "The remaining notes are on the crystal's structure and ground state.", "At its size, the gap in r²SCAN is typically 20 to 40% too narrow, by our tests, and can be under half the real one."]}, "run_times": {"this_property": ["Our DFT code, r²SCAN single point with electric field gradients (40 atoms, 40 k-points): 57 s on 16 vCPUs (AMD EPYC).", "Our DFT code, r²SCAN single point (40 atoms, 40 k-points): 66 s on 16 vCPUs (AMD EPYC).", "Together these used 33 vCPU-minutes."]}}